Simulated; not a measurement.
{"formula": "LiY2MnS5", "space_group": "Cmc2_1", "property": "magnetic ground state among collinear orders", "method": {"name": "r²SCAN", "program": "dft", "known_error": "On insulators without a U in our tests, it told rightly whether a magnet has a net moment or is an antiferromagnet in 124 of 135, missed measured ordered moments by 0.4 μB on average, and gave an order to 9 of 22 that really have none. Its competing phases and elements may have used any of our builds. Put on one zero, their energies agreed within 0.13 meV per atom in nine of ten, but about one magnetic run in fifty ended in another state."}, "notes": ["The moments are spins alone, and a site's is that within a sphere whose radius is about 0.4 of its atom's shortest bond.", "A label such as S5 counts that element's sites, in the structure's order."], "caution": "Some of these results are doubtful; see the notes after them.", "values": {"magnetic_order": "antiferromagnetic", "kind_of_order_is_decided_in_this_method": true, "net_moment_μB_per_formula_unit": 0.0, "site_moments_μB": {"Mn": [3.42, -3.42], "S5": [0.04, -0.04]}, "list_of_orders": [{"order": "the ground state's order (spins opposed in all of the Mn–Mn pairs at 3.81 Å, all at 6.15 Å and half at 7.81 Å)", "energy_meV_per_magnetic_atom": -69}, {"order": "spins opposed in all of the Mn–Mn pairs at 3.81 Å, half at 6.15 Å and half at 7.81 Å", "energy_meV_per_magnetic_atom": -65}, {"order": "spins opposed in all of the Mn–Mn pairs at 3.81 Å, none at 6.15 Å and half at 7.81 Å", "energy_meV_per_magnetic_atom": -61}, {"order": "parallel spins", "energy_meV_per_magnetic_atom": 0}]}, "structure": {"cell": {"a": 3.771, "b": 17.736, "c": 10.449}, "sites": [["Li", "4a", 0, 0.2249, 0], ["Y", "4a", 0, 0.1044, 0.307], ["Y", "4a", 0, 0.1154, 0.6906], ["Mn", "4a", 0, 0.4095, 0.4906], ["S", "4a", 0, 0.0285, 0.0682], ["S", "4a", 0, 0.308, 0.3411], ["S", "4a", 0, 0.3216, 0.6588], ["S", "4a", 0, 0.3579, 0.9999], ["S", "4a", 0, 0.4824, 0.3048]], "relaxed_in": "r²SCAN", "starting_structure": "a calculated one from the Alexandria database"}, "ground_state": {"method": "r²SCAN", "program": "dft", "energy_above_hull_meV_per_atom": 38}, "notes_on_the_results": {"notes": ["By their coarse meshes of k-points, the list's energies can be several meV off.", "Spins are opposed in all of the Mn–Mn pairs at 3.77 Å. The spins form alternating (112) layers, 3.0 Å apart.", "This is the lowest state found from eight collinear starts. The list's distances and energies, per Mn, are from rougher runs with fewer k-points, on the structure relaxed from parallel spins. With the two compared states relaxed and with the full k-points, this state lies 78 meV per Mn below parallel spins. The list leaves out further states, from +7.7 up. In the list, the state at 0 is a metal.", "Without a U, the gap in r²SCAN of a compound with moments on an open d shell can be several times too narrow."]}}